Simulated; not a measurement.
{"series": "Permittivity and gap: anatase TiO₂ with 1 Pb for Ti in 8 formula units, made neutral, in the lowest arrangement found, stress-free", "what_changes": "what makes it neutral", "about": "These values are gathered from the members' own records, and the series may have further members that aren't given here. A pair of members is compared in the methods that have both. The methods disagree on it if two put it in opposite orders, each by more than any stated margin, and it's otherwise too close to tell if one is within that margin. Signs are counted likewise. A percentage is null where the mean size is within the margin. Agreement between methods doesn't show that they're right.", "quantities": [{"quantity": "1000 over the mean static permittivity", "methods_and_checks": ["DFT in VASP at 0 K, in small ordered cells, from structures that the learned potential PET-MAD proposed. Each functional has its own relaxations. A ferroelectric cell's permittivity is that of one frozen domain. So a dopant or strain that makes it more polar can lower it here, and yet raise it at room temperature, by bringing the Curie point nearer. No such permittivity has a check against measurements. Of the checks against measurements that bear on such cells, r²SCAN+rVV10 passed 1 and missed 3, as the members' records say. It missed the check of changes with doping and alloying. A doped cell is one arrangement in one shape of cell, either of which can decide the sign of a change."], "members": [{"member": "1 O vacancy", "note": "The anatase cell is at the edge of what counts as that phase, since in the LDA its bonds or its shape have changed by more than the search itself allowed. The anatase cell ends in a different form in each functional, so their values are for different structures, in which some distances differ by about 0.9 Å or more, even at one volume. Its own record lists a doubt.", "r²SCAN+rVV10": 28.6, "PBEsol": 29.7, "LDA": 29.0}, {"member": "2 F for O", "r²SCAN+rVV10": 24.5, "PBEsol": 23.1, "LDA": 27.5}, {"member": "2 Ta for Ti", "note": "By formal charges, its ions' shifts give a polarisation in µC/cm² of 3.4 in r²SCAN+rVV10, 4.8 in PBEsol and 11.1 in the LDA. The anatase cell ends in another form in the LDA than in r²SCAN+rVV10 and PBEsol, so their values are for different structures, in which some distances differ by about 0.9 Å or more, even at one volume. Its own record lists a doubt.", "r²SCAN+rVV10": 28.7, "PBEsol": 26.7, "LDA": 27.9}, {"member": "2 interstitial H", "note": "By formal charges, its ions' shifts give a polarisation in µC/cm² of 3.5 in r²SCAN+rVV10, 3.3 in PBEsol and 2.3 in the LDA. Its own record lists a doubt.", "r²SCAN+rVV10": 30.1, "PBEsol": 28.6, "LDA": 31.4}], "agreement": {"margin": 0.4, "all methods": {"on_each_member's_sign": {"agree": 4, "disagree": 0}, "on_each_pair's_order": {"agree": 3, "disagree": 1, "too_close_to_tell": 2}}, "PBEsol against r²SCAN+rVV10": {"on_each_member's_sign": {"agree": 4, "disagree": 0}, "on_each_pair's_order": {"agree": 4, "disagree": 1, "too_close_to_tell": 1}, "mean_difference": -0.95, "mean_absolute_difference_as_percent_of_the_mean_size": 5.4, "mean_absolute_difference_in_changes_between_members_as_percent_of_their_mean_size": 55.6}, "LDA against r²SCAN+rVV10": {"on_each_member's_sign": {"agree": 4, "disagree": 0}, "on_each_pair's_order": {"agree": 4, "disagree": 0, "too_close_to_tell": 2}, "mean_difference": 0.975, "mean_absolute_difference_as_percent_of_the_mean_size": 4.9, "mean_absolute_difference_in_changes_between_members_as_percent_of_their_mean_size": 72.8}}}, {"quantity": "the permittivity between fields of ±1 MV/cm along the most polarisable axis", "methods_and_checks": ["DFT in VASP at 0 K, in small ordered cells, from structures that the learned potential PET-MAD proposed. Each functional has its own relaxations. Of the checks against measurements that bear on such cells, r²SCAN+rVV10 passed none and missed 1, as the members' records say. A doped cell is one arrangement in one shape of cell, either of which can decide the sign of a change."], "members": [{"member": "1 O vacancy", "note": "The anatase cell is at the edge of what counts as that phase, since in the LDA its bonds or its shape have changed by more than the search itself allowed. The anatase cell ends in a different form in each functional, so their values are for different structures, in which some distances differ by about 0.9 Å or more, even at one volume. Its own record lists a doubt.", "r²SCAN+rVV10": 38.9, "PBEsol": 41.3, "LDA": 40.6}, {"member": "2 F for O", "r²SCAN+rVV10": 47.2, "PBEsol": 50.8, "LDA": 41.8}, {"member": "2 Ta for Ti", "note": "The anatase cell ends in another form in the LDA than in r²SCAN+rVV10 and PBEsol, so their values are for different structures, in which some distances differ by about 0.9 Å or more, even at one volume. Its own record lists a doubt.", "r²SCAN+rVV10": 39.4, "PBEsol": 43.0, "LDA": 47.5}, {"member": "2 interstitial H", "note": "Its own record lists a doubt.", "r²SCAN+rVV10": 35.8, "PBEsol": 37.9, "LDA": 34.5}], "agreement": {"margin": 1.3, "all methods": {"on_each_member's_sign": {"agree": 4, "disagree": 0}, "on_each_pair's_order": {"agree": 3, "disagree": 1, "too_close_to_tell": 2}}, "PBEsol against r²SCAN+rVV10": {"on_each_member's_sign": {"agree": 4, "disagree": 0}, "on_each_pair's_order": {"agree": 5, "disagree": 0, "too_close_to_tell": 1}, "mean_difference": 2.92, "mean_absolute_difference_as_percent_of_the_mean_size": 7.3, "mean_absolute_difference_in_changes_between_members_as_percent_of_their_mean_size": 16.4}, "LDA against r²SCAN+rVV10": {"on_each_member's_sign": {"agree": 4, "disagree": 0}, "on_each_pair's_order": {"agree": 3, "disagree": 1, "too_close_to_tell": 2}, "mean_difference": 0.775, "mean_absolute_difference_as_percent_of_the_mean_size": 10.2, "mean_absolute_difference_in_changes_between_members_as_percent_of_their_mean_size": 125.4}}}, {"quantity": "the gap, in eV", "methods_and_checks": ["DFT in VASP at 0 K, in small ordered cells, from structures that the learned potential PET-MAD proposed. Each functional has its own relaxations, but for the hybrids and any G₀W₀, which are on the r²SCAN+rVV10 structures. Of the checks against measurements that bear on such cells, HSE06 passed 1 and missed none, as the members' records say. A doped cell is one arrangement in one shape of cell, either of which can decide the sign of a change."], "members": [{"member": "1 O vacancy", "note": "The anatase cell is at the edge of what counts as that phase, since in the LDA its bonds or its shape have changed by more than the search itself allowed. The anatase cell ends in a different form in each functional, so their values are for different structures, in which some distances differ by about 0.9 Å or more, even at one volume. Its own record lists a doubt.", "r²SCAN+rVV10": 2.84, "PBEsol": 2.02, "LDA": 2.19, "HSE06": 3.8, "dielectric-dependent hybrid": 3.83}, {"member": "2 F for O", "r²SCAN+rVV10": 2.42, "PBEsol": 2.03, "LDA": 1.97, "HSE06": 3.31, "dielectric-dependent hybrid": 3.41}, {"member": "2 Ta for Ti", "note": "The anatase cell ends in another form in the LDA than in r²SCAN+rVV10 and PBEsol, so their values are for different structures, in which some distances differ by about 0.9 Å or more, even at one volume. Its own record lists a doubt.", "r²SCAN+rVV10": 1.89, "PBEsol": 1.54, "LDA": 1.4, "HSE06": 2.8, "dielectric-dependent hybrid": 2.91}, {"member": "2 interstitial H", "note": "Its own record lists a doubt.", "r²SCAN+rVV10": 2.1, "PBEsol": 1.75, "LDA": 1.67, "HSE06": 3.07, "dielectric-dependent hybrid": 3.09}], "agreement": {"margin": 0.02, "all methods": {"on_each_member's_sign": {"agree": 4, "disagree": 0}, "on_each_pair's_order": {"agree": 5, "disagree": 0, "too_close_to_tell": 1}}, "PBEsol against r²SCAN+rVV10": {"on_each_member's_sign": {"agree": 4, "disagree": 0}, "on_each_pair's_order": {"agree": 5, "disagree": 0, "too_close_to_tell": 1}, "mean_difference": -0.477, "mean_absolute_difference_as_percent_of_the_mean_size": 20.6, "mean_absolute_difference_in_changes_between_members_as_percent_of_their_mean_size": 45.7}, "LDA against r²SCAN+rVV10": {"on_each_member's_sign": {"agree": 4, "disagree": 0}, "on_each_pair's_order": {"agree": 6, "disagree": 0}, "mean_difference": -0.505, "mean_absolute_difference_as_percent_of_the_mean_size": 21.8, "mean_absolute_difference_in_changes_between_members_as_percent_of_their_mean_size": 22.1}, "HSE06 against r²SCAN+rVV10": {"on_each_member's_sign": {"agree": 4, "disagree": 0}, "on_each_pair's_order": {"agree": 6, "disagree": 0}, "mean_difference": 0.932, "mean_absolute_difference_as_percent_of_the_mean_size": 40.3, "mean_absolute_difference_in_changes_between_members_as_percent_of_their_mean_size": 9.1}, "dielectric-dependent hybrid against r²SCAN+rVV10": {"on_each_member's_sign": {"agree": 4, "disagree": 0}, "on_each_pair's_order": {"agree": 6, "disagree": 0}, "mean_difference": 0.998, "mean_absolute_difference_as_percent_of_the_mean_size": 43.1, "mean_absolute_difference_in_changes_between_members_as_percent_of_their_mean_size": 2.8}}}]}